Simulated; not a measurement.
{"formula": "BaIrAuBi2", "space_group": "P2_1/m", "property": "plasma frequency and Fermi velocity", "method": {"name": "r²SCAN+rVV10", "program": "The DFT code and BoltzTraP2 26.3.1", "known_error": "In our tests on 28 metals, its plasma frequencies missed the measured ones by 13% in the median and were mostly too high, most of all in the magnets Fe and FeSn, at 1.7 and 2.6 times the measured."}, "notes": ["BoltzTraP2 interpolated the bands from 553 irreducible k-points. The sums over the Fermi surface are at 300 K, without spin–orbit coupling. The plasma frequency is Drude's, unscreened. All electrons are taken to have one mean free path λ, which isn't calculated. Correlations that make electrons heavier are left out."], "structure": {"cell": {"a": 4.957, "b": 4.916, "c": 10.847, "beta": 91.35}, "sites": [["Ba", "2e", 0.2374, 0.25, 0.2462], ["Ir", "2e", 0.2551, 0.25, 0.6112], ["Au", "2e", 0.7947, 0.25, 0.9997], ["Bi", "2e", 0.2872, 0.25, 0.8578], ["Bi", "2e", 0.7495, 0.25, 0.5008]], "relaxed_in": "r²SCAN+rVV10", "starting_structure": "a calculated one from the Open Quantum Materials Database"}, "values": {"plasma_frequency_eV": 3.82, "rms_fermi_velocity_1e5_m_per_s": 5.61, "resistivity_times_mean_free_path_1e-16_ohm_m2": 20.3, "lowest_plasma_frequency_eV": 2.64, "highest_plasma_frequency_eV": 4.33, "resistivity_times_mean_free_path_along_best_axis_1e-16_ohm_m2": 16.6, "resistivity_times_mean_free_path_along_worst_axis_1e-16_ohm_m2": 33.8}, "ground_state": {"method": "r²SCAN+rVV10", "program": "dft", "energy_above_hull_meV_per_atom": 109, "magnetic_order": "none"}, "notes_on_the_results": {"notes": ["The plasma frequency is 4.33 eV along b, 4.24 along a and 2.64 along c, with a root mean square of 3.82. On their own k-mesh, these sums have 0.47 states per eV and atom at the Fermi level.", "The resistivity times λ is 16.6 × 10⁻¹⁶ Ω m² along b, 17.3 normal to the bc plane and 33.8 along c, with a harmonic mean of 20.3."]}, "run_times": {"this_property": ["r²SCAN+rVV10 single point with band energies, 5 runs (10 atoms, 160 k-points): from 16 s (bands at 88 k-points) to 52 s (bands at 553 k-points) on 16 vCPUs (Intel Xeon), summing to 2.8 min.", "BoltzTraP2, band interpolation and Boltzmann transport, 3 runs (10 atoms, 6 bands): from 5 s (88 irreducible k-points) to 7 s (553 irreducible k-points) on 4 vCPUs (AMD EPYC), summing to 18 s.", "Together these used 46 vCPU-minutes."]}}